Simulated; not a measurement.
{"formula": "HfTi3Sb2As2", "space_group": "P3m1", "property": "orbital make-up of the electronic states", "method": {"name": "r²SCAN, with Löwdin's projections of the states", "program": "our DFT code", "known_error": "In our tests on 61 crystals, our DFT code and VASP agreed within 0.05 eV on a centre and 1 point on a share nine times in ten, but another choice of orbitals often changes a share by 10 to 60% of itself, and typically moves a centre by 0.1 eV, or by 0.3 for an early metal's d and 0.7 for a metal's p."}, "notes": ["Our DFT code projects the states on free atoms' orbitals, made orthogonal by Löwdin's method, and our own script averages over energy, so counts and shares are approximate.", "A shell's centre is the mean energy of the middle 80% of its filled states, over all its element's atoms, and its marks are the means around their 10% and 90% points. Its count includes its share of the bonds, so a formally empty shell has one too.", "Energies are from the Fermi level, and states are counted down to −17 eV. A shell may have gaps between its marks, so its centre is a mean and needn't be a level. Weight in a distant band can pull a mark far out, and the centre too.", "Densities of states are of both spins, and are converged to about 5%, except beside narrow peaks and in dips. Those at the Fermi level are averaged over about 0.1 eV, so beside a steep edge they take in its tail.", "The rest of the states lies in shells that aren't named, such as most elements' outer s, or in no orbital, as between the atoms. Most metals' empty p shells aren't projected on, so their neighbours' counts and shares take in part of that weight.", "These states are calculated without spin–orbit coupling, which would split Hf 5d and Sb 5p."], "structure": {"cell": {"a": 3.79, "c": 12.717}, "sites": [["Hf", "1a", 0, 0, 0], ["Ti", "1a", 0, 0, 0.2913], ["Ti", "1b", "1/3", "2/3", 0.4984], ["Ti", "1b", "1/3", "2/3", 0.78], ["Sb", "1a", 0, 0, 0.6393], ["Sb", "1b", "1/3", "2/3", 0.1514], ["As", "1c", "2/3", "1/3", 0.3949], ["As", "1c", "2/3", "1/3", 0.8827]], "relaxed_in": "r²SCAN", "starting_structure": "a calculated one from the Open Quantum Materials Database"}, "values": {"filled_shells": {"Hf 5d": {"electrons_per_atom": 3.2, "centre_eV": -3.05, "lower_mark_eV": null, "upper_mark_eV": -0.5}, "Ti 3d": {"electrons_per_atom": 3.0, "centre_eV": -2.17, "lower_mark_eV": -5.7, "upper_mark_eV": -0.3}, "Sb 5s": {"electrons_per_atom": 1.6, "centre_eV": -9.86, "lower_mark_eV": -10.7, "upper_mark_eV": -7.5}, "Sb 5p": {"electrons_per_atom": 3.7, "centre_eV": -3.13, "lower_mark_eV": -5.3, "upper_mark_eV": -1.4}, "As 4s": {"electrons_per_atom": 1.5, "centre_eV": -12.03, "lower_mark_eV": -12.8, "upper_mark_eV": -10.2}, "As 4p": {"electrons_per_atom": 3.8, "centre_eV": -4.06, "lower_mark_eV": -5.7, "upper_mark_eV": -2.6}}, "states_at_the_fermi_level_per_eV_per_atom": 0.38, "mean_states_per_eV_per_atom_in_ranges_from_the_fermi_level": {"−1.5 to 0 eV": 0.46, "−0.3 to 0 eV": 0.4, "0 to 0.3 eV": 0.36, "0 to 1.5 eV": 1.06}, "shares_at_the_fermi_level_percent": {"Ti 3d": 77, "Hf 5d": 14, "Sb 5p": 3, "As 4p": 2, "the rest": 4}, "states_at_the_fermi_level_per_eV_per_atom_of_its_element": {"Hf 5d": 0.44, "Ti 3d": 0.77, "Sb 5s": 0.005, "Sb 5p": 0.043, "As 4s": 0.001, "As 4p": 0.025}}, "ground_state": {"method": "r²SCAN", "program": "our DFT code", "energy_above_hull_meV_per_atom": 2, "magnetic_order": "none"}, "notes_on_the_results": {"notes": ["Part of Hf 5d lies far down, among the s bands, which pull its lower mark down to −8.4 eV, so that isn't given as a value.", "Within 1.5 eV of the Fermi level the density of states, per eV and atom and averaged over about 0.1 eV, is highest (2.23) at +1.45 eV. Within 1.5 eV of the Fermi level it is lowest (0.33) at −1.30 eV."]}, "run_times": {"this_property": ["Our DFT code, r²SCAN single point with density of states (8 atoms, 363 k-points, 2,400-point k-mesh for the density of states): 32 s on 16 vCPUs (AMD EPYC)."]}}